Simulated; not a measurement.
{"formula": "PbSc2S4", "space_group": "Pnma", "property": "elastic stiffness", "method": {"name": "r²SCAN, from the stresses under strains of about 1% with the atoms relaxed, at 0 K", "program": "dft", "known_error": "In our tests of r²SCAN on semiconductors and insulators without moments, the bulk modulus was typically 6% from the measured one (167 crystals), and the shear modulus 4%, mostly too high (57)."}, "notes": ["The constants are the independent ones, in Voigt's notation, with x along a and y in the plane of a and b.", "The first three moduli are a polycrystal's, as Hill's means of Reuss's and Voigt's bounds, and they give the sound speeds and the Debye temperature. The hydrostatic bulk modulus is a single crystal's, in the limit of zero pressure. The minimum conductivity is Cahill's estimate of what vibrations alone would carry in the same solid fully disordered, at high temperature, and isn't the crystal's.", "An elastically stable crystal can still have unstable vibrations.", "The values leave out spin–orbit coupling.", "The remaining notes are on the crystal's structure and ground state.", "Without spin–orbit coupling, the gap in r²SCAN of a compound of Pb, Bi or Po can be far wider than the real one, as it is in PbTe and Bi₂Te₃.", "With spin–orbit coupling a gap in r²SCAN is usually too narrow, so it needn't be nearer the real one than the gap without."], "values": {"bulk_modulus_GPa": 74.1, "shear_modulus_GPa": 37.2, "young_modulus_GPa": 95.6, "poisson_ratio": 0.29, "elastically_stable": true, "elastic_constants_GPa": {"C11": 103, "C12": 40.8, "C13": 55.4, "C22": 137, "C23": 53.5, "C33": 136, "C44": 47.8, "C55": 33.5, "C66": 32.2}, "density_g_per_cm3": 4.65, "hydrostatic_bulk_modulus_GPa": 73.2, "bulk_modulus_bounds_GPa": [73.2, 75.1], "shear_modulus_bounds_GPa": [36.5, 37.8], "universal_anisotropy_index": 0.2, "bulk_over_shear_modulus": 1.99, "young_moduli_along_x_y_z_GPa": [77.5, 112, 97.8], "linear_compressibilities_along_x_y_z_per_TPa": [6.36, 4.17, 3.12], "longitudinal_sound_speed_km_per_s": 5.16, "transverse_sound_speed_km_per_s": 2.83, "mean_sound_speed_km_per_s": 3.15, "debye_temperature_K": 336, "minimum_lattice_thermal_conductivity_W_per_m_K": 0.77}, "measured": ["Measured on Sc2PbS4 (orthorhombic): density 4.711 g/cm³ (X-ray density)."], "structure": {"cell": {"a": 11.753, "b": 3.768, "c": 13.714}, "sites": [["Pb", "4c", 0.2431, 0.25, 0.1705], ["Sc", "4c", 0.0572, 0.25, 0.3885], ["Sc", "4c", 0.083, 0.25, 0.9038], ["S", "4c", 0.0874, 0.25, 0.5725], ["S", "4c", 0.2975, 0.25, 0.8422], ["S", "4c", 0.3789, 0.25, 0.5294], ["S", "4c", 0.4664, 0.25, 0.2841]], "relaxed_in": "r²SCAN", "starting_structure": "a measured one from the Crystallography Open Database"}, "ground_state": {"method": "r²SCAN", "program": "dft", "energy_above_hull_meV_per_atom": 0, "magnetic_order": "none"}, "run_times": {"this_property": ["r²SCAN relaxation in a fixed cell for the elastic constants, 7 runs (28 atoms, 40 k-points): from 11 s (1 step) to 35 s (5 steps) on 16 vCPUs (AMD EPYC), summing to 3.4 min."]}}